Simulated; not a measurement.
{"formula": "CaIn2S4", "space_group": "Cmcm", "property": "relaxed structure and formation energy", "method": {"name": "r²SCAN", "program": "dft", "known_error": "On compounds other than oxides and halides in our tests, it missed measured formation enthalpies by 0.06 eV per atom and volumes by 1.6% on average. Its competing phases and elements may have used any of our builds. Put on one zero, their energies agreed within 0.13 meV per atom in nine of ten, but about one magnetic run in fifty ended in another state."}, "notes": ["A learned potential took the relaxation's first steps, and DFT finished it. No distortion of lower symmetry was looked for, except any that an order of spins or orbitals brings, so the crystal may be unstable against one.", "The hull is built from a list of measured and predicted phases of these elements, in the same method. Most of those were relaxed by a learned potential and then loosely by DFT, which in a few left the potential's cell as it was.", "A label such as S1 counts that element's sites, in the structure's order.", "The formation energy is relative to fcc Ca, tetragonal In and orthorhombic S₈.", "The gap in r²SCAN is typically 20 to 30% too narrow, by our tests."], "values": {"formation_energy_eV_per_atom": -1.224, "energy_above_hull_meV_per_atom": 27, "cohesive_energy_eV_per_atom": 3.9, "band_gap_eV": 1.25, "gap_is_direct": false, "least_direct_gap_eV": 1.44, "density_g_per_cm3": 4.34, "volume_Å3_per_atom": 21.73, "magnetic_order": "none", "dimensions_of_bonding": 3, "is_polar": false, "nearest_neighbours_Å": {"In–S": 2.52, "Ca–S": 2.76}, "neighbours": {"Ca": "8 S (2 at 2.76, 4 at 2.95 and 2 at 3.40 Å)", "In": "6 S at 2.52 to 2.74 Å [InS₆ octahedron, angles 85 to 96°]", "S1": "4 In at 2.74 Å and 2 Ca at 3.40 Å", "S2": "2 In at 2.52 Å and 2 Ca at 2.76 Å", "S3": "3 In (1 at 2.54 and 2 at 2.68 Å) and 2 Ca at 2.95 Å"}, "shortest_distances_of_other_pairs_Å": {"In–In": 3.84, "Ca–Ca": 3.85, "Ca–In": 3.95}, "lowest_mixture_of_other_formulas": [{"formula": "In2S3", "space_group": "I4_1/amd", "share_of_atoms": 0.714, "formation_energy_eV_per_atom": -0.767, "structure_is_from": "the Materials Project"}, {"formula": "CaS", "space_group": "Fm-3m", "share_of_atoms": 0.286, "formation_energy_eV_per_atom": -2.461, "structure_is_from": "the Materials Project"}], "energy_above_that_mixture_meV_per_atom": 27}, "measured": ["Measured on CaIn2S4 (Fd-3m): band gap 1.98 eV.", "Measured on CaIn2S4 (spinel, Fd-3m): density 4.1 g/cm³.", "Measured on CaIn2S4 (spinel, Fd-3m): density 4.198 g/cm³ (X-ray density).", "Measured on CaIn2S4 (Fd-3m): optical gap 2.03 eV (powder, direct, hydrothermal microspheres, UV-Vis DRS Tauc plot).", "Measured on CaIn2S4 (Fd-3m): volume 22.33 Å³/atom (diffraction)."], "structure": {"cell": {"a": 3.851, "b": 12.667, "c": 12.472}, "sites": [["Ca", "4c", 0, 0.1068, 0.25], ["In", "8f", 0, 0.3623, 0.069], ["S", "4a", 0, 0, 0], ["S", "4c", 0, 0.4503, 0.25], ["S", "8f", 0, 0.2773, 0.6156]], "relaxed_in": "r²SCAN", "before_relaxation": {"source": "a calculated one from the Alexandria database", "space_group": "Cmcm", "cell": {"a": 3.884, "b": 12.79, "c": 12.492}, "sites": [["Ca", "4c", 0, 0.1058, 0.25], ["In", "8f", 0, 0.3622, 0.0688], ["S", "4a", 0, 0, 0], ["S", "4c", 0, 0.4513, 0.25], ["S", "8f", 0, 0.2776, 0.6165]]}}, "notes_on_the_results": {"notes": ["Through its 8 S, Ca shares faces with 2 Ca, edges with 10 In, and corners with 2 Ca and 4 In. Through its 6 S, In shares edges with 5 Ca and 5 In, and corners with 2 Ca and 3 In (In–S–In 127 to 180°).", "Another structure of this formula, one from OQMD in space group Cccm, lies 14 meV per atom above the crystal.", "No moments survive from a start with parallel spins.", "The band gap is indirect, from a point near k = (0.2, 0, 0) to the zone-boundary point k = (0.5, 0.5, 0). The least direct gap lies at the zone-boundary point k = (0.5, 0.5, 0). Here k is in the reciprocal axes of the conventional cell."]}, "run_times": {"relaxation_and_ground_state": ["The learned potential PET-MAD, first guess at the structure, which DFT may not use (14 atoms): 14 s on 4 vCPUs (AMD EPYC).", "r²SCAN single point, 2 runs (14 atoms): 17 s (40 k-points, spin-polarised) and 19 s (180 k-points) on 4 vCPUs (AMD EPYC).", "r²SCAN relaxation (14 atoms, 40 k-points, 5 steps): 15 s on 4 vCPUs (AMD EPYC).", "r²SCAN single point with band energies (14 atoms, 40 k-points, bands at 51 k-points): 8 s on 16 vCPUs (AMD EPYC).", "r²SCAN single point with band energies (14 atoms, 40 k-points, bands at 24 k-points): 15 s on 4 vCPUs (AMD EPYC).", "Together these used 7.5 vCPU-minutes."]}}